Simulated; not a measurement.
{"formula": "ZnAl2S4", "space_group": "Fd-3m", "property": "point defect", "of": {"defect": "interstitial S"}, "method": {"name": "HSE06 supercell at one k-point, with the atoms held where r²SCAN left them after a search in PBEsol, and corrected for its size", "program": "VASP 6.6.1, with our DFT code for the band gap and the permittivities, and pydefect 0.10.1 for the correction", "known_error": "This sort of defect wasn't checked systematically, but donors' levels deeper than 0.1 eV were 0.3 eV from measured ones on average, and anion vacancies' 0.5 eV."}, "notes": ["Each charge's spin was chosen in PBEsol, at a k-point that splits degenerate levels, so a higher one may be the true one. Only its likeliest places were calculated, so a lower one may have been missed. Only the nearest neighbours are listed, so longer bonds may be left out.", "The remaining notes are on the crystal's structure and ground state.", "The gap in r²SCAN is typically 20 to 30% too narrow, by our tests."], "caution": "Some of these results are doubtful; see the notes after them.", "values": {"host_band_gap_eV": 3.43, "stable_charges": [2, 1, 0], "transition_levels": [{"charges": "+2/+1", "above_valence_band_eV": 0.26, "below_conduction_band_eV": 3.17}, {"charges": "+1/0", "above_valence_band_eV": 0.88, "below_conduction_band_eV": 2.55}]}, "structure": {"origin_choice": 2, "cell": {"a": 10.017}, "sites": [["Zn", "8a", 0.125, 0.125, 0.125], ["Al", "16d", 0.5, 0.5, 0.5], ["S", "32e", 0.2593, 0.2593, 0.2593]], "relaxed_in": "r²SCAN", "starting_structure": "a measured one from the Crystallography Open Database"}, "ground_state": {"method": "r²SCAN", "program": "our DFT code", "energy_above_hull_meV_per_atom": 0, "magnetic_order": "none"}, "notes_on_the_results": {"notes": ["Charges from +4 to −2 were calculated, in a supercell of 56 atoms whose images lie 10.0 Å apart. There, at one mean-value k-point, away from Γ, VASP relaxed 23 defect structures with PBEsol, and then, with r²SCAN, the best at each charge that the defect held. A relaxation stops, often at its first step in the second functional, once it is predicted to gain under 4 meV more in the first or 8 meV in the second, and that gain is counted. One that runs out of steps may have up to 50 meV left. The size correction (after Kumagai and Oba) uses a static permittivity of 10.6.", "VASP then ran HSE06 on seven of the defect's structures and on the perfect cell, with the atoms held. Those are the states that were stable in r²SCAN or might become so, and the hybrid hasn't tested any other charge. The valence-band top is the perfect cell's highest level, moved by r²SCAN's step from its k-point to the true top, and the gap of 3.4 eV is HSE06's by our DFT code.", "As the Fermi level rises through the gap, the defect's charge goes from +2 to +1, then 0. (+2/+1) lies 0.26 eV above the valence-band top and 3.17 eV below the conduction-band bottom. (+1/0) lies 0.88 eV above the valence-band top and 2.55 eV below the conduction-band bottom. No negative state was found to be stable in the gap (though the crossing (0/−1) lies only 0.34 eV inside the conduction band).", "Counting from the valence-band top, the study from r²SCAN's energies, in the same gap, has (+3/+2) at 0.01 eV; (+2/+1) at 0.21 eV; (+1/0) at 0.99 eV.", "At a charge of 0, it has 1 S at 1.96 Å, 1 Zn at 2.33 Å and 1 Al at 2.34 Å, and one S atom has moved 1.0 Å away from it. At a charge of +1, with one unpaired electron and 73% of the atoms' spin on two S, it has 1 S at 1.98 Å and 1 Al at 2.31 Å, and one S atom has moved 1.0 Å away from it. At a charge of +2, it has 2 S at 1.97 to 2.16 Å, and one Zn atom has moved 0.9 Å away from it.", "That near the valence-band top, and at so high a charge, (+2/+1) may not lie in the gap at all, given the error of the correction for the cell's size.", "HSE06 often makes so wide a gap too narrow, by a few tenths of an eV or, in the widest, by over 2 eV, so levels may lie further from one edge or both than is given, and one just inside the true gap may be missed."]}, "run_times": {"this_property": ["Our DFT code, r²SCAN single point (14 atoms, 4×4×4 k-mesh): 5 s on 4 vCPUs (Intel Xeon).", "Our DFT code, HSE06 single point with band energies (14 atoms, 4×4×4 k-mesh, bands at 1 k-point): 45 s on 16 vCPUs (Intel Xeon).", "Our DFT code, r²SCAN single point with band energies (14 atoms, 4×4×4 k-mesh, bands at 4 k-points): 5 s on 4 vCPUs (Intel Xeon).", "Our DFT code, r²SCAN DFPT Γ-point phonons, permittivity and Born charges with their ground state (14 atoms, 4×4×4 k-mesh, further k-points of its own for the field's response): 23 s on 16 vCPUs (Intel Xeon).", "pydefect, finite-size charge corrections, 30 runs: 2 to 3 s each on 4 vCPUs, summing to 77 s.", "Its runs, timed or not, include those on the perfect crystal, and the semilocal search for the defect's structures."]}}